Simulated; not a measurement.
{"formula": "CaInGa", "space_group": "P6_3mc", "property": "orbital make-up of the electronic states", "method": {"name": "r²SCAN, with Löwdin's projections of the states", "program": "our DFT code", "known_error": "In our tests on 61 crystals, our DFT code and VASP agreed within 0.05 eV on a centre and 1 point on a share nine times in ten, but another choice of orbitals often changes a share by 10 to 60% of itself, and typically moves a centre by 0.1 eV, or by 0.3 for an early metal's d and 0.7 for a metal's p."}, "notes": ["Our DFT code projects the states on free atoms' orbitals, made orthogonal by Löwdin's method, and our own script averages over energy, so counts and shares are approximate.", "A shell's centre is the mean energy of the middle 80% of its filled states, over all its element's atoms, and its marks are the means around their 10% and 90% points. Its count includes its share of the bonds, so a formally empty shell has one too.", "Energies are from the Fermi level, and states are counted down to −17 eV. A shell may have gaps between its marks, so its centre is a mean and needn't be a level. Weight in a distant band can pull a mark far out, and the centre too.", "Densities of states are of both spins, and are converged to about 5%, except beside narrow peaks and in dips. Those at the Fermi level are averaged over about 0.1 eV, so beside a steep edge they take in its tail.", "The rest of the states lies in shells that aren't named, such as most elements' outer s, or in no orbital, as between the atoms. Most metals' empty p shells aren't projected on, so their neighbours' counts and shares take in part of that weight.", "The empty d shell of Ca is projected on for the shares, and not for the counts.", "The d shell of Ca is wide enough to take in part of the neighbours' states, so its weight at the Fermi level can be too high.", "These states are calculated without spin–orbit coupling, which would split In 5p."], "structure": {"cell": {"a": 4.68, "c": 7.582}, "sites": [["Ca", "2a", 0, 0, 0], ["In", "2b", "1/3", "2/3", 0.216], ["Ga", "2b", "1/3", "2/3", 0.8133]], "relaxed_in": "r²SCAN", "starting_structure": "a calculated one from the Open Quantum Materials Database"}, "values": {"filled_shells": {"In 5s": {"electrons_per_atom": 1.1, "centre_eV": -6.36, "lower_mark_eV": -8.7, "upper_mark_eV": -3.3}, "In 5p": {"electrons_per_atom": 2.5, "centre_eV": -2.94, "lower_mark_eV": -7.3, "upper_mark_eV": -1.1}, "Ga 4s": {"electrons_per_atom": 1.2, "centre_eV": -6.84, "lower_mark_eV": -8.8, "upper_mark_eV": -3.4}, "Ga 4p": {"electrons_per_atom": 2.6, "centre_eV": -2.8, "lower_mark_eV": -6.5, "upper_mark_eV": -1.1}}, "states_at_the_fermi_level_per_eV_per_atom": 0.1, "mean_states_per_eV_per_atom_in_ranges_from_the_fermi_level": {"−1.5 to 0 eV": 0.28, "−0.3 to 0 eV": 0.068, "0 to 0.3 eV": 0.15, "0 to 1.5 eV": 0.48}, "shares_at_the_fermi_level_percent": {"Ca 3d": 37, "Ga 4p": 22, "In 5p": 21, "Ga 4s": 5, "In 5s": 5, "the rest": 10}, "states_at_the_fermi_level_per_eV_per_atom_of_its_element": {"Ca 3d": 0.11, "In 5s": 0.014, "In 5p": 0.063, "Ga 4s": 0.016, "Ga 4p": 0.065}}, "ground_state": {"method": "r²SCAN", "program": "our DFT code", "energy_above_hull_meV_per_atom": 18, "magnetic_order": "none"}, "notes_on_the_results": {"notes": ["Within 1.5 eV of the Fermi level the density of states, per eV and atom and averaged over about 0.1 eV, is highest (0.78) at +1.10 eV. Within 1.5 eV of the Fermi level it is lowest (0.065) at −0.20 eV."]}, "run_times": {"this_property": ["Our DFT code, r²SCAN single point with density of states, 2 runs (6 atoms, 405 k-points, 2,304-point k-mesh for the density of states): 38 to 42 s each on 4 vCPUs (AMD EPYC).", "Of these, the runs added for the analysis of the shells (methods run: r²SCAN) used 2.5 vCPU-minutes.", "Of these, the runs added for the analysis of the Fermi level (methods run: r²SCAN) used 2.8 vCPU-minutes.", "A calculation may also rest on runs that weren't added for it."]}}